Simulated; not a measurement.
{"step": "cyclo[C(CH2CH3)CH(O)CHCHCH]* → cyclo[C(CHCH3)CH(O)CHCHCH]* + H*", "face": "Rh(100)", "about": "Part of a network of reactions for the thermal atomic layer deposition of Rh on itself. The slab was cut from the crystal at rev-vdW-DF2's lattice (a = 3.811 Å), and is 7.6 Å thick, with its lowest 60% of atoms held. In rev-vdW-DF2 its surface energy is 14% above that of the lowest face that was tried, (111). In rev-vdW-DF2's tests of this slab with Cl, CO and an adatom, a finer k-mesh than the energies' moved an energy of adsorption by up to 0.01 eV (0.6%), a wider cell (where the site was the same) by 0.007 eV (0.4%), and more held layers by 0.02 eV (1.1%), where the percentages are of those energies' mean size.", "method": "Plane-wave PAW DFT in our DFT code. rev-vdW-DF2 made the structures and vibrations, from starts that learned potentials proposed, and r²SCAN+rVV10, optB88-vdW and RPBE are single points on those structures. optB88-vdW is close kin to rev-vdW-DF2, so their agreement shows little, and RPBE has no dispersion, so it binds large fragments too weakly. A star marks what is adsorbed. Each fragment is alone in its cell on a clean face, where a film that grows is crowded and rough. Energies are electronic, with no zero-point energy unless they say so. The slab is Rh80, with its lowest 48 atoms held, in a cell of 1.16 nm² by 25 Å, with a dipole correction. Its k-mesh is 2×2 shifted for structures and 3×3 for energies, which are extrapolated from a Gaussian smearing of 0.2 eV. Each energy had a search for lower electronic states. rev-vdW-DF2's also tested for a magnet, and the other methods have spin only where it found one. Wavenumbers are with the slab held still, so by the reduced mass the stretch of a bond to one of its atoms is too low, by up to about half where that atom is much the lighter. Reactants and products are each at their lowest found, and apart, from runs that aren't among those timed here. Atoms count as bonded within 1.22 times the sum of their covalent radii plus 0.1 Å, and hollows of different stacking aren't told apart.", "search": "The learned potential PET-MAD began 18 scans and 40 guesses with the bonds half made, and refined the lowest, which it also tried at 24 other places. Another learned potential climbed from 32 copies of the lowest tops. DFT tried 3 of the lowest paths, and a lower one may exist. Moves between sites and conformers are taken to be faster than the step. One calculator jumped between all these structures, which is the likely cause of any warning on its trajectory's energy.", "known_errors": ["Against 15 barriers of small molecules on Ru, Rh, Ir and NiAl, derived from measurements (three are those of functionals that match molecular beams, one of them RPBE), the mean absolute error was 0.41 eV (46% of the mean size) in rev-vdW-DF2, 0.50 (55%) in r²SCAN+rVV10, 0.35 (39%) in optB88-vdW and 0.16 (18%) in RPBE. On average rev-vdW-DF2 put the 7 from the gas 0.56 eV (77%) too low, the 5 splittings on the surface 0.29 eV (31%) too low and the 3 recombinations 0.28 eV (22%) too high. In rev-vdW-DF2, 29 differences between them of over 0.2 eV (0.87 on average) were 58% off, and 86% had the right sign. So rev-vdW-DF2 missed our pass mark (0.2 eV and 25%, with differences under 50% off and 85% right in sign). RPBE met it. Trends between faces are barely tested. No measured case had a halogen, a precursor or a large ligand, or was on Mo or a silicide.", "A random 162 steps were searched again on PET-MAD alone, about three times as hard and from another seed. In rev-vdW-DF2 its top was over 0.1 eV lower (about 14% of a typical barrier) in 24, and that much higher in 11. Only 10 of the lower ones were converged saddles that lead to the products, and those were at most 0.5 eV lower.", "As a test of the program alone, VASP made r²SCAN+rVV10 single points on the same structures for 1099 steps of smaller fragments without spin. Its barriers differed from our DFT code's by a mean 0.004 eV (0.6% of their mean size), and by at most 0.03."], "outcome": "The top is a saddle that was converged on DFT's forces, with a negative curvature along its mode. DFT relaxations from its two sides gave the structures before and after it. Those could stop at 0.05 eV/Å, so either may be a shelf and no true minimum.", "top_above_the_reactants_eV": {"rev-vdW-DF2": 0.45, "r²SCAN+rVV10": 0.46, "optB88-vdW": 0.52, "RPBE": 0.49, "range": "0.07 eV, 15% of their mean size (0.07 eV without RPBE)"}, "reaction_energy_eV": {"rev-vdW-DF2": -0.13, "r²SCAN+rVV10": -0.18, "optB88-vdW": -0.08, "RPBE": -0.03, "range": "0.15 eV, 143% of their mean size (0.10 eV without RPBE)", "signs": "too near zero to tell"}, "rates": {"about": "By transition-state theory, at kT/h over the highest in free energy of the top and the two sides, with no tunnelling, diffusion or count of equivalent paths. Where two fragments meet, a constant is per site, and is to be multiplied by both coverages. The adsorbate's atoms vibrate harmonically on a rigid slab, with imaginary modes and those under 50 cm⁻¹ raised to that, which understates the entropy of what is loosely bound.", "°C": [200, 300, 400], "forward": {"rev-vdW-DF2_zero_point_change_to_the_top_eV": -0.14, "rev-vdW-DF2_prefactor_over_the_top_at_300_°C_per_s": "5.0e+12", "log10_rate_constant_per_s": {"rev-vdW-DF2": [9.3, 10.0, 10.4], "r²SCAN+rVV10": [9.2, 9.9, 10.3], "optB88-vdW": [8.6, 9.3, 9.9], "RPBE": [8.9, 9.6, 10.1], "range": [0.7, 0.7, 0.5], "range_without_RPBE": [0.7, 0.7, 0.5]}}, "backward": {"rev-vdW-DF2_zero_point_change_to_the_top_eV": 0.01, "rev-vdW-DF2_prefactor_over_the_top_at_300_°C_per_s": "3.7e+12", "log10_rate_constant_per_s": {"rev-vdW-DF2": [6.2, 7.3, 8.1], "r²SCAN+rVV10": [5.6, 6.8, 7.7], "optB88-vdW": [6.0, 7.1, 8.0], "RPBE": [6.9, 7.9, 8.6], "range": [1.3, 1.1, 0.9], "range_without_RPBE": [0.6, 0.5, 0.4]}}}, "in_rev-vdW-DF2": {"apart": {"cyclo[C(CH2CH3)CH(O)CHCHCH]*": "C to 1 Rh (×4); O to 2 Rh", "cyclo[C(CHCH3)CH(O)CHCHCH]*": "C to 1 Rh (×5); O to 1 Rh", "H*": "H to 2 Rh"}, "along_the_path": {"before": {"eV_against_the_top_on_the_structures_mesh": -0.01, "parting_C5–H7_Å": 1.25, "bonded": "C to 1 Rh (×5); H to 1 Rh; O to 1 Rh"}, "top": {"eV_against_the_top_on_the_structures_mesh": 0.0, "parting_C5–H7_Å": 1.39, "bonded": "C to 1 Rh (×5); H to 1 Rh; O to 1 Rh"}, "after": {"eV_against_the_top_on_the_structures_mesh": -0.34, "parting_C5–H7_Å": 2.49, "bonded": "C to 1 Rh (×5); H to 3 Rh; O to 1 Rh"}}, "at_the_top": {"bonds_to_the_slab_Å": {"C5–Rh(s)": [2.29], "H7–Rh(s)": [1.75], "C8–Rh(s)": [2.16], "C9–Rh(s)": [2.16], "C11–Rh(s)": [2.22], "C13–Rh(s)": [2.11], "O17–Rh(s)": [1.96]}, "own_bonds_Å": {"C1–C5": 1.52, "C5–H7": 1.39, "C5–C8": 1.46, "C8–C9": 1.46, "C9–C11": 1.44, "C11–C13": 1.46, "C8–C15": 1.54, "C13–C15": 1.54, "C15–O17": 1.39}, "bader_charge_e": -0.49, "bader_charges_e": {"C1": 0.03, "C5": -0.05, "C8": -0.08, "C9": -0.09, "C11": -0.09, "C13": -0.1, "C15": 0.58, "O17": -0.95}, "work_function_eV": {"clean": 5.37, "with_it": 4.45}, "d_band_centre_of_the_bonded_atoms_when_clean_eV": -1.69, "largest_move_of_a_slab_atom_Å": 0.23, "wavenumbers_cm-1": "385i 77 95 109 179 212 224 303 327 344 408 449 478 481 557 605 624 647 717 771 782 843 908 917 952 962 1015 1030 1045 1067 1111 1154 1165 1202 1250 1266 1312 1325 1352 1378 1415 1425 1503 2760 2895 2959 2975 2989 3007 3062 3075", "structure_Å": "C1 0.00 0.00 3.08; H2 -0.66 0.71 2.55; H3 1.02 0.40 3.04; H4 -0.32 -0.05 4.13; C5 -0.07 -1.39 2.47; H6 0.61 -2.11 2.94; H7 0.79 -1.30 1.38; C8 -1.35 -2.00 2.18; C9 -2.67 -1.37 2.20; H10 -2.86 -0.36 2.56; C11 -3.67 -2.41 2.14; H12 -4.71 -2.26 2.43; C13 -3.04 -3.73 2.09; H14 -3.56 -4.56 2.59; C15 -1.58 -3.49 2.50; H16 -1.55 -3.57 3.62; O17 -0.61 -4.36 2.02; Rh(s) -0.51 -1.60 0.23; Rh(s) -3.26 -1.57 0.13; Rh(s) -3.21 -4.28 0.06; Rh(s) -0.48 -4.35 0.06"}}, "run_times": ["a search for a fragment's poses with the learned potential PET-MAD (97 atoms): 724 s on 16 vCPUs (AMD EPYC).", "a search for a step's saddles with the learned potential PET-MAD (97 atoms): 1,264 s on 16 vCPUs (AMD EPYC).", "rev-vdW-DF2 search for a saddle and its ends in our DFT code, with the learned potential PET-MAD choosing the steps (97 atoms): 2,529 s on 16 vCPUs (Intel Xeon).", "rev-vdW-DF2 relaxation of a slab in our DFT code (80 atoms): 67 s on 16 vCPUs (Intel Xeon).", "rev-vdW-DF2 single point on a slab in our DFT code, with a search for lower electronic states, 3 runs (80 to 97 atoms): 36 to 611 s each on 16 vCPUs (AMD EPYC).", "r²SCAN+rVV10 single point on a slab in our DFT code, with a search for lower electronic states, 2 runs (80 to 97 atoms): 157 to 218 s each on 16 vCPUs (AMD EPYC).", "optB88-vdW single point on a slab in our DFT code, with a search for lower electronic states, 2 runs (80 to 97 atoms): 129 to 193 s each on 16 vCPUs (Intel Xeon).", "RPBE single point on a slab in our DFT code, with a search for lower electronic states, 2 runs (80 to 97 atoms): 83 to 153 s each on 16 vCPUs (Intel Xeon).", "searches for saddles and their ends with a learned potential, and not DFT (97 atoms): 19 s on one shared H100.", "rev-vdW-DF2 force constants of an adsorbate by finite differences in our DFT code, 3 runs (97 atoms): 594 to 1,764 s each on 16 vCPUs (AMD EPYC, Intel Xeon)."]}